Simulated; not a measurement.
{"formula": "ZrSnF6", "space_group": "P2/c", "property": "large polarons", "method": {"name": "r²SCAN+rVV10, by Fröhlich's model and Feynman's solution of it, from the band masses, the Born charges and the vibrations at Γ, with the response to a field in r²SCAN", "program": "dft", "known_error": "In our tests on six simple semiconductors and halides, the electrons' coupling lay within 20% of the value that follows from measurements in five (listed by Devreese, arXiv:cond-mat/0004497) and was half of it in CuCl (whose measured phonon we took from memory), and holes, edges of d or f bands and compounds of Pb, Bi or Po weren't tested."}, "notes": ["Spin–orbit coupling is left out. Where the edge is made of the p, d or f levels of Sn, it can change a mass severalfold, and the other values change with the mass.", "Masses are in electron masses, at the polar phonons' energy from each band edge, and α is the Fröhlich coupling. The model leaves out short-range forces, which can trap a carrier whatever its α.", "Here k is in the reciprocal vectors of the cell that is given.", "The remaining notes are on the crystal's structure and ground state.", "The gap of a halide in r²SCAN+rVV10 is typically 25 to 35% too narrow, by our tests."], "caution": "The crystal's structure or ground state is in some doubt; see the notes after the results.", "values": {"electron_frohlich_coupling": 5.76, "electron_polaron_binding_meV": null, "electron_polaron_mass_m_e": null, "hole_frohlich_coupling": 5.5, "hole_polaron_binding_meV": null, "hole_polaron_mass_m_e": null, "mean_longitudinal_polar_phonon_meV": 51}, "structure": {"cell": {"a": 6.614, "b": 5.128, "c": 7.319, "beta": 120.01}, "sites": [["Zr", "2e", 0, 0.02, 0.25], ["Sn", "2f", 0.5, 0.5294, 0.25], ["F", "4g", 0.1074, 0.1955, 0.0262], ["F", "4g", 0.2351, 0.3075, 0.4157], ["F", "4g", 0.3083, 0.1689, 0.8099]], "relaxed_in": "r²SCAN+rVV10", "starting_structure": "a measured one from the Crystallography Open Database"}, "ground_state": {"method": "r²SCAN+rVV10", "program": "dft", "energy_above_hull_meV_per_atom": 0, "magnetic_order": "none"}, "notes_on_the_results": {"notes": ["ε∞ is 3.09 and ε₀ is 17.2, and 1/ε∞ − 1/ε₀, as a mean over directions, is 0.263. The longitudinal polar modes that screen most lie between 23 and 73 meV. One mean stands for them only roughly.", "Electrons, at the zone-boundary point k = (0.5, 0.5, 0): the conductivity mass is 1.3, and α uses ⟨√m⟩² = 1.7. Summed over the polar modes, α is 5.76, and with a mean phonon of 51 meV the length √(ħ/2mω) is 6.6 Å. The polaron is bound by 326 meV, and its mass is 29. With the band's anisotropy, the coupling is taken to add to the polaron's mass as α = 7.53 would in a round band. By direction and band, the masses run from about 0.62 to 8.1 or more, so one mass stands for them only roughly. The polaron's binding and mass count as no value, since so strongly coupled a carrier may well trap itself and hop, which a large polaron's model doesn't describe.", "Holes, at the zone-boundary point k = (0.5, 0.5, 0): the conductivity mass is 1.5, and α uses ⟨√m⟩² = 1.5. Summed over the polar modes, α is 5.50, and with a mean phonon of 51 meV the length √(ħ/2mω) is 7.0 Å. The polaron is bound by 308 meV, and its mass is 9.3. The polaron's binding and mass count as no value, since so strongly coupled a carrier may well trap itself and hop, which a large polaron's model doesn't describe. Another valley at Γ, 0.13 eV further from the gap, is left out.", "The remaining notes are on the crystal's structure and ground state.", "Only estimates put some other structures of this formula higher, so one may still be lower. They rest partly on a stored DFT result in the DFT code's r²SCAN, shifted by a fit to the scale of the DFT code's r²SCAN+rVV10, and partly on a structure that a learned potential relaxed, and DFT didn't."]}, "run_times": {"this_property": ["r²SCAN+rVV10 finite-difference Γ-point phonons with their ground state (16 atoms, 48 k-points): 64 s on 16 vCPUs (AMD EPYC).", "r²SCAN DFPT permittivity and Born charges with their ground state (16 atoms, 48 k-points, further k-points of its own for the field's response): 11 s on 16 vCPUs (AMD EPYC).", "r²SCAN+rVV10 single point with band energies (16 atoms, 48 k-points, bands at 105 k-points): 7 s on 16 vCPUs (AMD EPYC).", "r²SCAN+rVV10 single point with band energies, 6 runs (16 atoms, 48 k-points): from 8 s (bands at 6 k-points) to 9 s (bands at 5 k-points) on 4 vCPUs (AMD EPYC), summing to 52 s.", "Together these used 25 vCPU-minutes."]}}